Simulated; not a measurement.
{"formula": "CuSb2", "space_group": "Pnnm", "property": "Bader charges", "method": {"name": "r²SCAN, with Bader's analysis of the density", "program": "our DFT code", "known_error": "In our tests on over 100 crystals, our DFT code's and VASP's mean charges of an element differed by 0.01 e in the median, and by about 0.3 e at most, in perchlorates, where our DFT code's match a calculation with all the electrons."}, "notes": ["A Bader charge is not an oxidation state: in a salt it's usually smaller, and in an alloy it also counts how the atoms share the space.", "Our own script averages the atoms' charges, and gives any maximum of the density on a bond between two like atoms of a non-metal or metalloid to those atoms.", "Electrons between the atoms, as in an electride, count as an atom's unless the density has a maximum there.", "The values leave out spin–orbit coupling."], "values": {"mean_charges_e": {"Cu": -0.14, "Sb": 0.07}, "mean_basin_volumes_Å3": {"Cu": 14.8, "Sb": 27.3}}, "structure": {"cell": {"a": 5.275, "b": 6.493, "c": 4.047}, "sites": [["Cu", "2a", 0, 0, 0], ["Sb", "4g", 0.2189, 0.3631, 0]], "relaxed_in": "r²SCAN", "starting_structure": "a calculated one from the Alexandria database"}, "ground_state": {"method": "r²SCAN", "program": "our DFT code", "energy_above_hull_meV_per_atom": 88, "magnetic_order": "none"}, "run_times": {"this_property": ["Our DFT code, r²SCAN single point with Bader charges (6 atoms, 630 k-points): 40 s on 4 vCPUs (Intel Xeon)."]}}